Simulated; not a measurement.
{"formula": "Y7BiSe5", "space_group": "Cmcm", "property": "magnetic ground state among collinear orders", "method": {"name": "r²SCAN+rVV10", "program": "dft", "known_error": "On metals with no moment on V to Ni or in an f shell in our tests, it told rightly whether a magnet has a net moment or is an antiferromagnet in 4 of 7, gave moments to 7 of 18 that have no magnetic order, and made weak magnets' moments several times too large. Its competing phases and elements may have used any of our builds. Put on one zero, their energies agreed within 0.13 meV per atom in nine of ten, but about one magnetic run in fifty ended in another state."}, "notes": ["The moments are spins alone, and a site's is that within a sphere whose radius is about 0.4 of its atom's shortest bond.", "A label such as Y2 counts that element's sites, in the structure's order.", "The values with spin–orbit coupling rest on a further run, with no atom moved and the spins started along c. All the others leave it out."], "caution": "Some of these results are doubtful; see the notes after them.", "values": {"magnetic_order": "ferromagnetic", "kind_of_order_is_decided_in_this_method": false, "net_moment_μB_per_formula_unit": 0.76, "magnetisation_T": 0.027, "site_moments_μB": {"Y2": 0.05, "Y3": 0.08}, "spin_polarisation_at_fermi_level_percent": -7, "with_spin_orbit": {"net_spin_moment_μB_per_formula_unit": 0.84}, "without_it_on_the_same_k_points": {"net_spin_moment_μB_per_formula_unit": 0.84}, "list_of_orders": [{"order": "parallel spins", "energy_meV_per_magnetic_atom": 0}, {"order": "no moments", "energy_meV_per_magnetic_atom": 4.0}]}, "structure": {"cell": {"a": 4.079, "b": 13.358, "c": 24.143}, "sites": [["Y", "4c", 0, 0.4814, 0.25], ["Y", "8f", 0, 0.0968, 0.6171], ["Y", "8f", 0, 0.1832, 0.1764], ["Y", "8f", 0, 0.3611, 0.5367], ["Bi", "4c", 0, 0.8075, 0.25], ["Se", "4a", 0, 0, 0], ["Se", "8f", 0, 0.2759, 0.0708], ["Se", "8f", 0, 0.4528, 0.6405]], "relaxed_in": "r²SCAN+rVV10", "starting_structure": "a calculated one from the Alexandria database"}, "ground_state": {"method": "r²SCAN+rVV10", "program": "dft", "energy_above_hull_meV_per_atom": 1}, "notes_on_the_results": {"notes": ["By their coarse meshes of k-points, the list's energies can be several meV off.", "The polarisation is averaged over about 0.1 eV, and is negative since it favours the minority spin.", "The magnetic order is undecided, since the lowest states are too close to rank with confidence. One of them has no moments, and the values are for another. The pairs that Se bridges at over 140° are Y–Se–Y at 5.72 Å (174°) and 6.22 Å (180°). DFT often gives a metal weak moments that the real one lacks, so this one's may not be real.", "No state is clearly lower than this one, of those found from eight collinear starts. The list's distances and energies, per magnetic atom, are from rougher runs with fewer k-points, on the structure relaxed from parallel spins. With the full k-points, and relaxed only where that promised a gain, the best other state lies 3.4 meV per magnetic atom higher. One rougher run, whose opposed spins are slight within the atomic spheres, ended 2.5 meV per magnetic atom above parallel spins, and isn't counted among the other states. The atoms that count as magnetic here are 4/7 of the Y."]}}